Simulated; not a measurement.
{"formula": "LaY2Bi3", "space_group": "Immm", "property": "band gap", "method": {"name": "HSE06, without phonons or spin–orbit coupling, but for the values that name the coupling", "program": "dft", "known_error": "In our tests HSE06 closed several narrow gaps, of up to 0.3 eV, and an optical one of 0.75 eV. A zero can also be false where the real crystal has a lower symmetry."}, "caution": "The crystal's structure or ground state is in some doubt; see the notes after the results.", "structure": {"cell": {"a": 4.528, "b": 6.426, "c": 13.572}, "sites": [["La", "2a", 0, 0, 0], ["Y", "4i", 0, 0, 0.3352], ["Bi", "2d", 0.5, 0, 0.5], ["Bi", "4j", 0.5, 0, 0.1736]], "relaxed_in": "r²SCAN+rVV10", "starting_structure": "a calculated one from the Alexandria database"}, "values": {"band_gap_eV": 0.0, "band_gap_with_spin_orbit_eV": 0.0}, "ground_state": {"method": "r²SCAN+rVV10", "program": "dft", "energy_above_hull_meV_per_atom": 14, "band_gap_eV": 0.0, "band_gap_with_spin_orbit_eV": 0.0, "magnetic_order": "none"}, "notes_on_the_results": {"notes": ["When HSE06 is made self-consistent with spin–orbit coupling, any gap is still under 0.05 eV.", "The remaining notes are on the crystal's structure and ground state.", "Another structure of this formula, one from OQMD in space group P-3m1, lies 9 meV per atom below the crystal.", "Spin–orbit coupling takes the ground state's density of states at the Fermi level from 0.11 to 0.15 per eV per atom."]}, "run_times": {"this_property": ["HSE06 single point (6 atoms, 72 k-points): 12 s on 16 vCPUs (AMD EPYC).", "HSE06+SOC single point (6 atoms, 72 k-points): 88 s on 16 vCPUs (Intel Xeon).", "Together these used 27 vCPU-minutes."]}}